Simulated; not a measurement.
{"title": "Next cycle's ligand exchange, on α-cristobalite SiO₂(101) with 4.9 single silanols per nm²: first GaMe₃ binds at O–H and loses Me as CH₄; then H₂O replaces the grafted group's Me with OH, releasing CH₄ (twice); and in this step SiMe₃(NMe₂) binds at the grafted group's O–H and loses NMe₂ as HNMe₂", "sort": "next cycle's ligand exchange", "process": "Steps of this sort occur in an inhibitor's adsorption for area-selective deposition. These molecules and this surface are one of many combinations that were calculated for comparison, and need not be a working process.", "equation": "Ga–O–H* + SiMe₃(NMe₂) → Ga–O–SiMe₃* + HNMe₂", "notation": "A star marks what is bound to the surface. The atoms before a grafted atom count the surface's hydrogens that its ligands have taken, and it may be bonded to more. Me is methyl and NMe₂ is dimethylamido.", "surface": "α-cristobalite SiO₂(101) with 4.9 single silanols per nm², carrying the product of O–H* + GaMe₃ → O–GaMe₂* + CH₄, and then of O–GaMe₂* + H₂O → O–GaMe(OH)* + CH₄, and then of O–GaMe(OH)* + H₂O → O–Ga(OH)₂* + CH₄. Its Ga atom is bonded to one O and one OH of the face's own", "molecules": ["GaMe₃, trimethylgallium (TMGa)", "H₂O, water", "SiMe₃(NMe₂), (dimethylamino)trimethylsilane (DMATMS)", "HNMe₂, dimethylamine"], "series": [{"series": "on α-cristobalite SiO₂(101) with 4.9 single silanols per nm²: first GaMe₃ binds at O–H and loses Me as CH₄; then H₂O replaces the grafted group's Me with OH, releasing CH₄ (twice); and in this step a precursor of Si binds at the grafted group's O–H and loses NMe₂ as HNMe₂", "what_changes": "the rest of the precursor", "here": "SiMe₃(NMe₂)"}, {"series": "on α-cristobalite SiO₂(101) with 4.9 single silanols per nm², at a grafted M–OH: SiMe₃(NMe₂) binds at O–H and loses NMe₂ as HNMe₂", "what_changes": "the hydroxide or amide that is grafted beneath", "here": "Ga(OH)₂"}], "method": {"slab": "The slab was cut from the bulk crystal, with two sheets of tetrahedra. Its lowest layers are held at the bulk's places, and their cut bonds are capped with H. Its top was annealed with the learned potential PET-MAD-S 1.6, and r²SCAN+rVV10 then chose among several forms. The cell has r²SCAN+rVV10's own lattice constants. For this record DFT relaxed all but the 40 held atoms of the slab's 116 (GaSi₃₂H₁₇O₆₆), in a periodic cell of 12.86 by 12.86 Å at 99° (1.63 nm²) that is 27.5 Å high. Any DFT that went into making the slab beforehand, as for its lattice constants, was done in our DFT code, another plane-wave PAW code.", "dft": "Plane-wave PAW DFT in VASP 6.6.1, with a cutoff of 500 eV, the Γ point alone, Gaussian smearing of 0.01 eV and a dipole correction. Each gas is one molecule in a box, at the same cutoff. The PAW datasets are VASP's C_GW_new, Ga_d, H_GW, N_GW_new, O_GW_new and Si, whose projectors are applied in real space on slabs. Structures were converged on r²SCAN+rVV10's own forces, to 0.03 eV/Å unless a doubt says otherwise, by our optimiser, in which a learned potential only chooses the next point. Each energy is then a single point from a fresh start, with its total moment held at a whole number. Where a closed shell on a slab had orbitals that polarise easily, or a narrow gap, a start with opposed moments was tried too, and a triplet if that won, if the gap was narrow or, in r²SCAN+rVV10, if one atom had filled and empty levels close together. A molecule with a small gap was tried at other total moments. Other methods began from r²SCAN+rVV10's moments, and on a slab kept an open shell's total. The lowest state is given, and that search can miss a lower one. The values in HSE06-D3(BJ), rev-vdW-DF2 and RPBE are such single points on r²SCAN+rVV10's structures, and not those methods' own minima or saddles. RPBE has no dispersion term, so can put a state that dispersion binds, as it does a large adsorbed molecule, far too high. Short launches in RPBE start each run, seed its spins, and print the charges of r²SCAN+rVV10's orbitals, which they then hold still. Their energies and forces, of which VASP can warn, aren't used.", "search": "Paths were searched with the potential PET-MAD (PET-MAD-S 1.6, learned from r²SCAN without spin), with D3(BJ) added. From 5 choices of reacting atoms it relaxed 223 poses with the bonds half made, tried to climb from 43 of them to saddles, and drove the bonds from 20 other starts, and found 21 paths, repeats included. The choices were of these sorts: at an OH bonded to one Ga, with that group's own hydrogen; at an OH bonded to one Ga, whose proton is passed on by an OH bonded to one Ga and one Si; at an OH bonded to one Ga, whose proton is passed on by an OH bonded to one Si; at an OH bonded to one Ga, whose proton is passed on by an OH bonded to one Ga. A second learned potential made 173 further searches for saddles and relaxed 200 poses of the adsorbed gas. The path that is given began as the second potential's proposal. 9 of the lowest paths were then tried in DFT. The record gives one that runs downhill from the gas if there is one, and otherwise the lowest, preferring those without side reactions. Each saddle has a negative curvature in DFT, and was followed down on both sides. A lower path, or another reaction altogether, may exist. Any barrier between the gas and the path's start wasn't searched for in DFT.", "clusters": "A value “on a cluster” is the slab's in HSE06-D3(BJ), plus the named method's less HSE06-D3(BJ)'s on C5H26GaNO5Si3, which is cut from each structure around the reacting atoms, with H on its 7 cut bonds. A gas is its own cluster. Those runs are PySCF's, all-electron and scalar-relativistic (X2C), with density fitting and no counterpoise correction. The functionals are in x2c-TZVPPall with added diffuse functions, and the VV10 and rVV10 terms are evaluated on densities that were converged without them. Whatever the cluster leaves out, such as most of a molecule's binding by dispersion, stays the hybrid's. As a test of the cut, the change from r²SCAN+rVV10 to HSE06-D3(BJ) in the barrier differs by 0.00 eV between cluster and slab, or 0% of that value. In six other cases, ωB97M-V's values on a cluster lay a mean 0.07 eV (6%) from its values on the whole slab in our DFT code, mostly binding more, and 0.19 eV (25%) for one adsorption.", "zero_point_terms": "They are harmonic, from the vibrations of 13 atoms at and around the reacting bonds, with all the others held. Each is for r²SCAN+rVV10's own states, and needn't suit a method whose value is between others. None is given for a value whose free molecule isn't wholly among those atoms. DFT's are from central differences of 0.03 Å, which soften the turning of an X–H, so that a free H₂'s or HF's reads up to about 200i cm⁻¹. "}, "known_errors": ["This sort of step missed our check against measurements. Against 4 measured apparent activation energies, of silanes with silica's OH and of water with Al–CH₃, with zero-point terms added, r²SCAN+rVV10 was off by 0.27 eV on average (31% of their mean size), and too low in 2. On the same structures the error was 0.26 eV (30%) in HSE06-D3(BJ), 0.28 eV (33%) in rev-vdW-DF2, 0.48 eV (56%) in RPBE. Of 5 differences over 0.3 eV between those cases, r²SCAN+rVV10 had the right sign in 3, and was off by 0.45 eV (55%) on average. One reference was measured in supercritical CO₂, and one is our slope through two measured rates. No barrier of a metal precursor, or on a nitride, was checked. As a rough test of energies, one molecule's ligand exchanges in r²SCAN+rVV10 released this share of a whole cycle's measured heat, which includes the film's condensation: 72% for Al₂O₃. These checks, and any counts of repeated searches, are from calculations in our DFT code, another code. On our DFT code's structures for 81 cases, VASP's barriers and energies differed from that code's by a mean 0.016 eV in r²SCAN+rVV10 (1.4% of their mean size), by 0.009 eV or less in HSE06-D3(BJ) and RPBE (under 1%), and by 0.031 eV in rev-vdW-DF2 (3%). In the 38 quickest of 64 cases that were repeated whole, r²SCAN+rVV10's values differed by a median 0.013 eV (1%). But three of those searches ended with another path or site, and had values up to fourfold, or 1.5 eV, apart.", "In 97 random steps of this kind, searched with one potential, a second search with twice the tries found a path more than 0.1 eV lower, or one with no barrier, in 16, where barriers averaged 0.9 eV. Three slower ones hadn't ended, and neither search can find a mechanism that wasn't among its routes.", "In our DFT code, a finer k-mesh moved barriers and reaction energies by under 0.01 eV on average (under 1%), and by 0.17 eV at most.", "Energies are electronic ones, extrapolated to no smearing, with no zero-point, thermal or entropy terms and no spin–orbit coupling. They hold for this slab and coverage, and the slab's size wasn't varied for this case."], "doubts": ["Some of these results are doubtful; see the notes after them."], "reacting_bonds": {"site_and_mechanism": "at an OH bonded to one Ga, whose proton is passed on by an OH bonded to one Si", "bonds_to_form": ["H112–N131", "Si117–O111", "H113–O104"], "bonds_to_break": ["O104–H112", "O111–H113"], "bonds_free_to_break_or_stay": ["Si117–N131"]}, "outcome": "Two saddles were found on the path.", "values": [{"quantity": "barrier", "definition": "The energy of saddle 2 less that of the adsorbed complex. It's the path's largest rise from a minimum to a later saddle. The path itself starts 0.71 eV above the latter, and no barrier between those two was calculated.", "eV": {"r²SCAN+rVV10": 1.3, "HSE06-D3(BJ)": 1.38, "rev-vdW-DF2": 1.22, "RPBE": 1.3, "ωB97M-V on a cluster": 1.41}, "agreement": "The slab's 3 methods with dispersion span 0.16 eV, or 12% of r²SCAN+rVV10's value.", "zero_point_term_to_add_eV": {"r²SCAN+rVV10": -0.04}}, {"quantity": "saddle's energy from the gas", "definition": "The energy of saddle 2 less that of the reactants apart. It's negative where the saddle lies below the gas's level.", "eV": {"r²SCAN+rVV10": -0.15, "HSE06-D3(BJ)": -0.05, "rev-vdW-DF2": -0.11, "RPBE": 0.99, "ωB97M-V on a cluster": -0.06}, "agreement": "The slab's 3 methods with dispersion agree on the sign, and span 0.10 eV, or 67% of r²SCAN+rVV10's value. RPBE, without dispersion, has the opposite sign to r²SCAN+rVV10."}, {"quantity": "reverse barrier", "definition": "The energy of saddle 2 less that of the path's end. It's the largest such rise on the way back from the path's end.", "eV": {"r²SCAN+rVV10": 0.99, "HSE06-D3(BJ)": 1.1, "rev-vdW-DF2": 0.9, "RPBE": 1.41, "ωB97M-V on a cluster": 1.1}, "agreement": "The slab's 3 methods with dispersion span 0.20 eV, or 20% of r²SCAN+rVV10's value.", "zero_point_term_to_add_eV": {"r²SCAN+rVV10": -0.09}}, {"quantity": "adsorption energy", "definition": "The energy of the adsorbed complex less that of the reactants apart. It's negative where the gas binds. The value includes a change of the surface's own, in which O103–Ga110 parted. Only places near the reacting sites were searched.", "eV": {"r²SCAN+rVV10": -1.45, "HSE06-D3(BJ)": -1.43, "rev-vdW-DF2": -1.33, "RPBE": -0.31, "ωB97M-V on a cluster": -1.47}, "agreement": "The slab's 3 methods with dispersion agree on the sign, and span 0.12 eV, or 8% of r²SCAN+rVV10's value. RPBE, without dispersion, has the same sign as r²SCAN+rVV10."}, {"quantity": "reaction energy", "definition": "The energy of the products apart less that of the reactants apart. It's negative where the step releases energy. The surface after was relaxed from this path's end, and may not be in its lowest form.", "eV": {"r²SCAN+rVV10": -0.74, "HSE06-D3(BJ)": -0.74, "rev-vdW-DF2": -0.64, "RPBE": -0.64, "ωB97M-V on a cluster": -0.75}, "agreement": "The slab's 3 methods with dispersion agree on the sign, and span 0.10 eV, or 14% of r²SCAN+rVV10's value. RPBE, without dispersion, has the same sign as r²SCAN+rVV10."}, {"quantity": "reaction energy to the lowest product found", "definition": "The same equation's energy, to the lowest product of a separate search over sites and conformers, which a learned potential proposed and DFT relaxed. No path to that product was calculated. This case's series take this value. Its route or site, before it relaxed: at an OH on Ga, with the proton of a neighbour, an OH bonded to one Si, with the protons on and beside the graft free to move. In it O97 is bonded to H107 and Si73; O103 is bonded to Si81 and Ga110; O104 is bonded to H112 and Si82; H107 is bonded to O97; O111 is bonded to H113 and Ga110; H112 is bonded to O104; H113 is bonded to O111; O114 is bonded to H116, Si117 and Ga110; H116 is bonded to O114; Si117 is bonded to O114, C122, C126 and C118.", "eV": {"r²SCAN+rVV10": -1.26, "HSE06-D3(BJ)": -1.29, "rev-vdW-DF2": -1.2, "RPBE": -0.85}, "agreement": "The slab's 3 methods with dispersion agree on the sign, and span 0.09 eV, or 7% of r²SCAN+rVV10's value. RPBE, without dispersion, has the same sign as r²SCAN+rVV10."}, {"quantity": "reaction energy before anything leaves", "definition": "The energy of the path's end less that of the reactants apart.", "eV": {"r²SCAN+rVV10": -1.14, "HSE06-D3(BJ)": -1.15, "rev-vdW-DF2": -1.01, "RPBE": -0.41, "ωB97M-V on a cluster": -1.17}, "agreement": "The slab's 3 methods with dispersion agree on the sign, and span 0.14 eV, or 12% of r²SCAN+rVV10's value. RPBE, without dispersion, has the same sign as r²SCAN+rVV10."}, {"quantity": "desorption energy of what leaves", "definition": "The energy of the products apart less that of the path's end. It includes the surface's relaxation afterwards, and no barrier to it was searched for.", "eV": {"r²SCAN+rVV10": 0.4, "HSE06-D3(BJ)": 0.41, "rev-vdW-DF2": 0.37, "RPBE": -0.23, "ωB97M-V on a cluster": 0.41}, "agreement": "The slab's 3 methods with dispersion agree on the sign, and span 0.04 eV, or 10% of r²SCAN+rVV10's value. RPBE, without dispersion, has the opposite sign to r²SCAN+rVV10."}], "rate_constants": {"about": "log₁₀ of rates in s⁻¹ over one saddle at one site, by harmonic transition-state theory. Each takes its method's energies, and r²SCAN+rVV10's quantum vibrations of the atoms that the zero-point terms cover, with those under 50 cm⁻¹ raised to that. The spread is that of the methods with dispersion. It isn't the whole error, since tunnelling, other paths, anharmonic motion and the other atoms' entropy are left out. None is given where a barrier is too low for the theory, or from a molecule that the method binds by under 3kT. They haven't been checked against measurements, and aren't rates of growth or etching.", "tables": [{"of": "From the adsorbed complex over saddle 2. The molecule can desorb instead, so this doesn't rank gases by how readily they react.", "rates": [{"celsius": 100, "log10_per_second": {"r²SCAN+rVV10": -5.0, "HSE06-D3(BJ)": -6.1, "rev-vdW-DF2": -4.0, "RPBE": -5.1, "ωB97M-V on a cluster": -6.5}, "spread_in_decades": 2.5}, {"celsius": 200, "log10_per_second": {"r²SCAN+rVV10": -1.5, "HSE06-D3(BJ)": -2.4, "rev-vdW-DF2": -0.7, "RPBE": -1.5, "ωB97M-V on a cluster": -2.6}, "spread_in_decades": 1.9}, {"celsius": 300, "log10_per_second": {"r²SCAN+rVV10": 0.8, "HSE06-D3(BJ)": 0.1, "rev-vdW-DF2": 1.5, "RPBE": 0.8, "ωB97M-V on a cluster": -0.2}, "spread_in_decades": 1.7}, {"celsius": 400, "log10_per_second": {"r²SCAN+rVV10": 2.4, "HSE06-D3(BJ)": 1.8, "rev-vdW-DF2": 3.0, "RPBE": 2.4, "ωB97M-V on a cluster": 1.6}, "spread_in_decades": 1.4}]}, {"of": "Backwards from the path's end over saddle 2. The molecule can desorb instead, so this doesn't rank gases by how readily they react.", "rates": [{"celsius": 100, "log10_per_second": {"r²SCAN+rVV10": 0.4, "HSE06-D3(BJ)": -1.1, "rev-vdW-DF2": 1.6, "RPBE": null, "ωB97M-V on a cluster": -1.1}, "spread_in_decades": 2.7}, {"celsius": 200, "log10_per_second": {"r²SCAN+rVV10": 3.0, "HSE06-D3(BJ)": 1.8, "rev-vdW-DF2": 3.9, "RPBE": null, "ωB97M-V on a cluster": 1.8}, "spread_in_decades": 2.1}, {"celsius": 300, "log10_per_second": {"r²SCAN+rVV10": 4.7, "HSE06-D3(BJ)": 3.7, "rev-vdW-DF2": 5.5, "RPBE": null, "ωB97M-V on a cluster": 3.7}, "spread_in_decades": 1.8}, {"celsius": 400, "log10_per_second": {"r²SCAN+rVV10": 5.8, "HSE06-D3(BJ)": 5.0, "rev-vdW-DF2": 6.5, "RPBE": null, "ωB97M-V on a cluster": 5.0}, "spread_in_decades": 1.5}]}]}, "notes": ["Where two minima follow each other on the path, the saddle between them wasn't located. They can differ in conformation or in bonding.", "In the search for the lowest product the protons around the graft could move. So its bridging O usually keeps an H, with a neighbouring group having lost one instead, and the graft can gain a further bond to the surface. The equation shows neither.", "HSE06-D3(BJ)'s exact exchange is on VASP's coarser grid (PRECFOCK = Fast). "], "states": {"about": "All of these are r²SCAN+rVV10's, unless a key names another method. An atom's number is its place in the cell, and a bonded neighbour is any atom within about 1.3 times the sum of the covalent radii, which at a saddle can be a mere contact. Energies count from the surface before the step, with any arriving gas far away. An imaginary wavenumber is from DFT's curvature along a direction that the optimiser's model gave, so its size is roughly a lower limit. Stiff vibrations are the harmonic ones above 1300 cm⁻¹, of the atoms around the reacting bonds alone. A slab's gap and edges are those of the whole thin slab at its k-points, surface states and underside included, so they aren't the material's own. Where a molecule has no bound empty level, its LUMO is a state of its box. The dipole is the whole cell's, and is positive where its positive end is on top. Bader's charges are from VASP's smooth valence density, in basins that critic2 found, and in tests lay up to 0.23 e from those of our DFT code (about 6% of Si's, and 10% of H's). ", "in_order": [{"state": "the surface before the step", "is": "a minimum", "lengths_Å": {"H113–O104": 3.44, "O104–H112": 0.98, "O111–H113": 0.96}, "stiff_vibrations_per_cm": [3401, 3830], "bonded_neighbours_Å": {"O104": "H112 0.98, Si82 1.61", "O111": "H113 0.96, Ga110 1.80", "H112": "O104 0.98", "H113": "O111 0.96"}, "bader_charges_e": {"O104": -1.51, "O111": -1.27, "H112": 0.7, "H113": 0.64}, "gap_eV": {"r²SCAN+rVV10": 6.05, "HSE06-D3(BJ)": 7.13}, "band_edges_from_the_vacuum_eV": {"r²SCAN+rVV10": {"highest_filled": -7.76, "lowest_empty": -1.7}, "HSE06-D3(BJ)": {"highest_filled": -8.66, "lowest_empty": -1.53}}, "dipole_e_Å": 0.15}, {"state": "the arriving gas", "is": "a molecule of SiC₅H₁₅N", "lengths_Å": {"Si117–N131": 1.73}, "bonded_neighbours_Å": {"Si117": "N131 1.73, C118 1.87, C122 1.87, C126 1.88", "N131": "C130 1.45, C132 1.45, Si117 1.73"}, "bader_charges_e": {"Si117": 2.87, "N131": -1.52}, "homo_lumo_gap_eV": {"r²SCAN+rVV10": 4.74, "HSE06-D3(BJ)": 5.12}}, {"state": "the adsorbed complex", "is": "a minimum off the path, the lowest that was found with the gas whole, which may lie at another site", "energy_eV": -1.45, "lengths_Å": {"Si117–N131": 1.84, "N131–Ga110": 2.03, "Si117–Ga110": 3.22}, "stiff_vibrations_per_cm": [3616, 3763], "bonded_neighbours_Å": {"Ga110": "O98 1.79, O111 1.82, O114 1.86, N131 2.03", "Si117": "N131 1.84, C122 1.85, C118 1.86, C126 1.86", "N131": "C130 1.49, C132 1.50, Si117 1.84, Ga110 2.03"}, "bader_charges_e": {"Ga110": 1.87, "Si117": 2.82, "N131": -1.45, "sum over the atoms from the gas": 0.22}, "gap_eV": {"r²SCAN+rVV10": 6.09, "HSE06-D3(BJ)": 7.01}, "dipole_e_Å": 1.01, "other_bonds_since_the_reactants": "Ga110–N131 formed, and O103–Ga110 parted"}, {"state": "the path's start", "is": "a minimum", "energy_eV": -0.74, "lengths_Å": {"H112–N131": 1.56, "Si117–O111": 4.41, "H113–O104": 2.12, "O104–H112": 1.05, "O111–H113": 0.97, "Si117–N131": 1.78}}, {"state": "saddle 1", "is": "a saddle", "energy_eV": -0.7, "lengths_Å": {"H112–N131": 1.23, "Si117–O111": 4.24, "H113–O104": 1.98, "O104–H112": 1.27, "O111–H113": 0.98, "Si117–N131": 1.82}, "angles_deg": {"O104–H112–N131": 176, "Si117–N131–H112": 109, "H113–O111–Si117": 59, "N131–Si117–O111": 64, "H112–O104–H113": 90, "O111–H113–O104": 172}, "stiff_vibrations_per_cm": [1495, 1554, 3500], "bonded_neighbours_Å": {"O104": "Si82 1.59", "O111": "H113 0.98, Ga110 1.78", "H112": "N131 1.23", "H113": "O111 0.98", "Si117": "N131 1.82, C118 1.85, C126 1.86, C122 1.86", "N131": "H112 1.23, C132 1.48, C130 1.48, Si117 1.82"}, "bader_charges_e": {"O104": -1.5, "O111": -1.27, "H112": 0.57, "H113": 0.65, "Si117": 2.83, "N131": -1.45}, "gap_eV": {"r²SCAN+rVV10": 5.26, "HSE06-D3(BJ)": 6.1}, "dipole_e_Å": 0.63}, {"state": "intermediate 1", "is": "a minimum", "energy_eV": -0.71, "lengths_Å": {"H112–N131": 1.15, "Si117–O111": 4.26, "H113–O104": 1.93, "O104–H112": 1.39, "O111–H113": 0.98, "Si117–N131": 1.83}}, {"state": "intermediate 2", "is": "a minimum", "energy_eV": -0.71, "lengths_Å": {"H112–N131": 1.16, "Si117–O111": 4.2, "H113–O104": 1.93, "O104–H112": 1.38, "O111–H113": 0.98, "Si117–N131": 1.83}}, {"state": "saddle 2", "is": "a saddle", "energy_eV": -0.15, "lengths_Å": {"H112–N131": 1.02, "Si117–O111": 1.96, "H113–O104": 1.17, "O104–H112": 1.95, "O111–H113": 1.26, "Si117–N131": 1.97}, "angles_deg": {"O104–H112–N131": 157, "Si117–N131–H112": 105, "H113–O111–Si117": 114, "N131–Si117–O111": 79, "H112–O104–H113": 64, "O111–H113–O104": 168}, "imaginary_wavenumber_per_cm": 378, "stiff_vibrations_per_cm": [1308, 1457, 1504, 3324], "bonded_neighbours_Å": {"O104": "H113 1.17, Si82 1.59", "O111": "Ga110 1.79, Si117 1.96", "H112": "N131 1.02", "H113": "O104 1.17", "Si117": "C126 1.88, C118 1.89, C122 1.93, O111 1.96, N131 1.97", "N131": "H112 1.02, C130 1.48, C132 1.48, Si117 1.97"}, "bader_charges_e": {"O104": -1.52, "O111": -1.36, "H112": 0.51, "H113": 0.65, "Si117": 2.87, "N131": -1.34}, "gap_eV": {"r²SCAN+rVV10": 4.45, "HSE06-D3(BJ)": 5.25}, "dipole_e_Å": 0.15}, {"state": "intermediate 3", "is": "a minimum", "energy_eV": -0.22, "lengths_Å": {"H112–N131": 1.02, "Si117–O111": 1.83, "H113–O104": 1.01, "O104–H112": 2.58, "O111–H113": 1.63, "Si117–N131": 2.07}}, {"state": "the path's end", "is": "a minimum", "energy_eV": -1.14, "lengths_Å": {"H112–N131": 1.01, "Si117–O111": 1.66, "H113–O104": 0.98, "O104–H112": 2.32, "O111–H113": 1.95, "Si117–N131": 3.84}, "stiff_vibrations_per_cm": [1485, 3452, 3484], "bonded_neighbours_Å": {"O104": "H113 0.98, Si82 1.62", "O111": "Si117 1.66, Ga110 1.79", "H112": "N131 1.01", "H113": "O104 0.98", "Si117": "O111 1.66, C122 1.86, C126 1.86, C118 1.88", "N131": "H112 1.01, C130 1.45, C132 1.45"}, "bader_charges_e": {"O104": -1.53, "O111": -1.46, "H112": 0.41, "H113": 0.72, "Si117": 2.9, "N131": -1.15}, "gap_eV": {"r²SCAN+rVV10": 3.4, "HSE06-D3(BJ)": 4.36}, "dipole_e_Å": 0.11}, {"state": "the surface after the step", "is": "a minimum", "lengths_Å": {"Si117–O111": 1.66, "H113–O104": 0.98, "O111–H113": 1.94}, "stiff_vibrations_per_cm": [3479], "bonded_neighbours_Å": {"O104": "H113 0.98, Si82 1.62", "O111": "Si117 1.66, Ga110 1.79", "H113": "O104 0.98", "Si117": "O111 1.66, C122 1.86, C126 1.86, C118 1.87"}, "bader_charges_e": {"O104": -1.47, "O111": -1.46, "H113": 0.67, "Si117": 2.9}, "gap_eV": {"r²SCAN+rVV10": 5.43, "HSE06-D3(BJ)": 6.32}, "band_edges_from_the_vacuum_eV": {"r²SCAN+rVV10": {"highest_filled": -6.98, "lowest_empty": -1.55}, "HSE06-D3(BJ)": {"highest_filled": -7.68, "lowest_empty": -1.36}}, "dipole_e_Å": 0.29}, {"state": "the leaving gas", "is": "a molecule of C₂H₇N", "lengths_Å": {"H112–N131": 1.01}, "stiff_vibrations_per_cm": [1473, 3491], "bonded_neighbours_Å": {"H112": "N131 1.01", "N131": "H112 1.01, C130 1.45, C132 1.45"}, "bader_charges_e": {"H112": 0.4, "N131": -1.14}, "homo_lumo_gap_eV": {"r²SCAN+rVV10": 5.13, "HSE06-D3(BJ)": 5.61}}]}, "structures": {"about": "Positions in Å of the reacting groups and the atoms that hold them, with the vacuum along +z. The slab is periodic in its plane, so two bonded atoms may be printed a cell apart. The minima and saddles are r²SCAN+rVV10's.", "the path's start": "Si82 3.36 2.71 12.82; O104 3.10 2.12 14.30; Ga110 4.91 -1.37 14.98; O111 4.72 0.09 15.98; H112 3.20 2.83 15.07; H113 4.15 0.69 15.46; Si117 2.53 3.56 17.60; C118 3.35 2.12 18.44; H119 4.30 2.40 18.91; H120 2.70 1.73 19.22; H121 3.57 1.30 17.75; C122 2.52 5.05 18.74; H123 2.04 4.80 19.69; H124 1.97 5.89 18.30; H125 3.54 5.38 18.97; C126 0.79 3.14 17.08; H127 0.32 3.94 16.51; H128 0.17 2.96 17.96; H129 0.77 2.23 16.47; C130 3.01 5.19 15.47; N131 3.45 3.95 16.13; C132 4.91 3.94 16.28; H133 1.92 5.21 15.37; H134 3.44 5.26 14.47; H135 3.33 6.08 16.03; H136 5.24 2.97 16.66; H137 5.27 4.74 16.95; H138 5.38 4.10 15.30", "saddle 1": "Si82 3.34 2.70 12.85; O104 3.03 2.12 14.30; Ga110 4.89 -1.28 14.97; O111 4.65 0.23 15.88; H112 3.16 2.96 15.24; H113 4.07 0.79 15.33; Si117 2.38 3.38 17.58; C118 3.25 1.98 18.43; H119 4.16 2.31 18.94; H120 2.58 1.55 19.18; H121 3.53 1.19 17.72; C122 2.30 4.90 18.66; H123 1.83 4.65 19.61; H124 1.69 5.69 18.20; H125 3.28 5.31 18.88; C126 0.69 2.90 16.98; H127 0.21 3.69 16.40; H128 0.05 2.70 17.84; H129 0.72 1.99 16.38; C130 2.94 5.10 15.49; N131 3.36 3.81 16.11; C132 4.82 3.80 16.32; H133 1.86 5.11 15.34; H134 3.43 5.21 14.52; H135 3.23 5.94 16.12; H136 5.14 2.78 16.58; H137 5.11 4.49 17.12; H138 5.32 4.09 15.40", "saddle 2": "Si82 3.36 2.66 12.83; O104 3.11 2.00 14.25; Ga110 4.83 -1.11 14.94; O111 4.58 0.55 15.53; H112 4.65 2.70 15.22; H113 3.77 1.20 14.81; Si117 4.93 1.39 17.27; C118 6.30 0.10 17.51; H119 7.09 0.24 16.76; H120 6.76 0.18 18.49; H121 5.94 -0.93 17.39; C122 5.41 2.47 18.80; H123 5.36 1.79 19.66; H124 4.72 3.29 19.02; H125 6.43 2.87 18.78; C126 3.12 1.10 17.68; H127 2.49 1.68 16.99; H128 2.87 1.41 18.70; H129 2.84 0.06 17.54; C130 4.82 4.24 16.50; N131 5.23 2.90 16.04; C132 6.64 2.91 15.58; H133 3.80 4.20 16.88; H134 4.87 4.93 15.65; H135 5.49 4.58 17.29; H136 6.85 1.99 15.04; H137 7.30 3.00 16.44; H138 6.81 3.76 14.91", "the path's end": "Si82 3.36 2.69 12.79; O104 3.05 2.05 14.24; Ga110 4.88 -1.35 14.95; O111 4.59 0.18 15.86; H112 4.25 3.56 15.53; H113 3.63 1.39 14.68; Si117 4.03 0.29 17.42; C118 3.73 -1.46 18.04; H119 4.66 -2.03 18.12; H120 3.27 -1.45 19.03; H121 3.04 -2.01 17.38; C122 5.29 1.13 18.48; H123 4.99 1.12 19.53; H124 5.39 2.18 18.17; H125 6.27 0.65 18.42; C126 2.43 1.24 17.40; H127 2.60 2.26 17.04; H128 2.01 1.31 18.41; H129 1.69 0.76 16.76; C130 4.91 5.26 16.41; N131 4.94 3.82 16.23; C132 6.25 3.36 15.79; H133 3.90 5.58 16.67; H134 5.25 5.83 15.53; H135 5.57 5.53 17.25; H136 6.20 2.29 15.55; H137 6.98 3.49 16.59; H138 6.64 3.90 14.91"}, "notes_on_the_results": {"doubts": ["The path's start lies 0.71 eV above the adsorbed complex. No path up to it was converged, so a higher saddle may lie there. Or a much easier way may start from that complex.", "In the adsorbed complex, from which the barrier counts, the gas is bonded to Ga110 and not to the reacting site. It binds there by 1.45 eV in r²SCAN+rVV10, so much of that value may be its release, and not the reaction's own barrier.", "The prepared hydroxide is metastable. "]}, "run_times": ["search for the lowest product with the learned potential PET-MAD and D3(BJ), 4 runs (121 to 138 atoms): 587 to 689 s each on 16 vCPUs (AMD EPYC, Intel Xeon).", "first guesses at the step's saddles with the learned potential PET-MAD and D3(BJ), 4 runs (121 to 138 atoms): 324 to 847 s each on 16 vCPUs (AMD EPYC, Intel Xeon).", "relaxations with a learned potential, and not DFT, 5 runs (116 to 138 atoms): 32 to 51 s each on one shared H100.", "checks of the proposed structures with the learned potential PET-MAD and D3(BJ), 5 runs (121 to 138 atoms): 53 to 208 s each on 8 vCPUs (AMD EPYC, Intel Xeon).", "search for the step's paths with the learned potential PET-MAD and D3(BJ) (138 atoms): 10,660 s on 16 vCPUs (AMD EPYC).", "searches for saddles and their ends with a learned potential, and not DFT, 3 runs (138 atoms): 47 to 325 s each on one shared H100.", "relaxations with the learned potential PET-MAD and D3(BJ), 2 runs (128 atoms): 224 to 331 s each on 16 vCPUs (AMD EPYC).", "single points of a molecule or a capped cluster in HSE06-D3(BJ), ωB97M-V, r²SCAN+rVV10, in a triple-zeta basis, in PySCF, 3 runs (10 to 22 atoms): 28 to 140 s each on 8 vCPUs (AMD EPYC).", "single points of a molecule or a capped cluster in HSE06-D3(BJ), ωB97M-V, r²SCAN+rVV10, in a triple-zeta basis, in PySCF, 5 runs (31 to 41 atoms): 253 to 864 s each on 16 vCPUs (AMD EPYC, Intel Xeon)."]}